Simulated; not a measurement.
{"material": "amorphous SiO₂/largely crystalline HfO₂ with an oxide layer of 50% Gd and 50% Ta", "family": "dipole layers between amorphous silica and largely crystalline hafnia", "design": {"dopant": "Gd", "codopant": "Ta", "share": 50}, "added_cations_1e14_per_cm2": {"Gd": 3.63, "Ta": 3.63}, "method": "Learned potentials made this structure. NEP89 quenched the two films, and PET-MAD relaxed them, and then, with every mass set to 25 u, melted the middle of the stack at 5000 K, held it at 3200 K for 4.5 ps, cooled it to 1400 K in 9 ps and then to 100 K, and relaxed it. r²SCAN in VASP at 420 eV (PAW, Γ point, dipole correction) then relaxed it for up to 12 steps, towards 0.12 eV/Å. Atoms tagged 0 stayed where the potentials put them, and those tagged 2 moved as one body. A threshold shift is the vacuum step of a blank, which is the same stack with a layer of HfO₂, less this stack's. The learned potential is poor for open 4f shells, so it melted Y in place of Gd, and only the DFT relaxation tells the two apart. There Gd is trivalent, with its 4f electrons held in the core, so their levels are left out of the gap. Our DFT code has no PAW file of Eu, Gd or Yb with 4f in the core, so VASP calculated these cells. The undoped ones are our DFT code's.", "check_against_measurements": "This method missed its check: for six elements, differences between mean shifts were 0.32 V off, where 0.25 was allowed and predicting no change gives 0.44. That supports a large change's direction, and not its size. The other quantities are unchecked. Measured with Gd alone, in other stacks: about −0.35 V from a cap of unknown dose, though +0.11 V without the gate's silicon overlayer (Caraveo-Frescas et al., Applied Physics Letters, 2012).", "limits": "There is no silicon channel, gate metal or fixed charge, and the layer was put at the interface by hand. The potentials have no explicit long-range electrostatics. PET-MAD's energies favour large dipoles more than r²SCAN's do, so it probably exaggerates differences between layers. The slab's free faces can set its gap. The melt's height is fixed by an assumed volume for each oxide, which the added thickness mostly repeats.", "note": "This is one small glass. Its step scatters from glass to glass by 0.6 to 1.2 V, depending on the layer, so only the mean of many is a prediction. A state's shares are of its weight inside VASP's PAW spheres, and another division would give other shares.", "zero_of_the_shifts": "The blank only adds HfO₂ to HfO₂, which should shift nothing, yet its vacuum step lies 0.26 ± 0.05 V from that of the stack with no layer, for an unknown cause. So the zero of these shifts is unsure by about that much, and those from the blank were mostly more negative than the measured ones. This layer's mean shift is negative from the blank and positive from the stack with no layer, so the calculation doesn't show which way it moves a threshold.", "threshold_shift_of_all_cells_V": {"mean": -0.164, "standard_error": 0.07, "cells": 128, "mean_from_the_stack_with_no_layer": 0.1}, "r2SCAN": {"vacuum_step_hafnia_less_silica_eV": -2.694, "slab_gap_eV": 3.676, "highest_filled_state_shares": {"O": 0.96, "Si": 0.0, "Hf": 0.0, "Gd": 0.03, "Ta": 0.0}, "lowest_empty_state_shares": {"O": 0.14, "Si": 0.0, "Hf": 0.85, "Gd": 0.0, "Ta": 0.01}, "threshold_shift_V": 1.004, "largest_force_left_eV_per_angstrom": 0.57, "dopants": {"Gd": {"effective_coordination_number": 5.3, "oxygen_bond_angstrom": 2.29, "share_of_its_oxygens_on_Si": 0.21, "share_of_its_oxygens_on_Hf": 0.47}, "Ta": {"effective_coordination_number": 4.8, "oxygen_bond_angstrom": 1.955, "share_of_its_oxygens_on_Si": 0.15, "share_of_its_oxygens_on_Hf": 0.5}}, "Si_O_Si_bridges": 45, "oxygens_on_one_Si": 6, "O_O_bonds": 0}, "structure_from_the_learned_potentials": {"cell_angstrom": [10.5, 10.5, 30.0], "elements": "O O O O O O O O O Si O O Si Si O Si Si Si O O O O O O O Si O O O O O Si O O O O O O O O O O Si Si Si O Si O O O Si O O O Si Si O O Si Si Si O Si O Si Si O O Si O Si Si O Hf O O O O O O O Hf Hf O O O Hf Hf O Hf O O O Hf Hf O Hf O O O Hf O O O O O O Hf O O O O Hf O O Hf O Hf Hf O O O O Hf O Hf O O O O O Hf O Hf Hf O Hf Hf O Hf O Hf O O O O O O O O Gd Ta O O Gd O O Ta O O Gd Gd Ta O Ta O O O", "tags": "100100010010101110101101110110001101111000110010000000101110111110110000222121121221112121122211111112121211212221111122122112111222221221222122111111111111111111111111", "positions_angstrom": [[2.809, 1.959, 10.67], [7.977, 2.748, 7.109], [0.426, 9.484, 7.691], [1.905, 8.959, 12.382], [2.584, 2.646, 5.981], [4.185, 0.449, 6.443], [9.515, 9.741, 5.505], [1.751, 5.592, 10.197], [2.039, 4.202, 8.008], [7.746, 1.691, 8.304], [9.971, 9.692, 12.423], [6.371, 1.012, 7.848], [2.314, 0.749, 9.7], [0.568, 9.525, 6.065], [5.841, 4.39, 13.698], [5.377, 5.277, 9.876], [1.185, 5.004, 11.591], [9.56, 9.828, 8.479], [5.506, 0.658, 10.318], [1.297, 8.131, 5.568], [8.647, 6.14, 10.342], [3.261, 9.958, 9.829], [8.597, 4.931, 5.868], [7.703, 8.287, 11.781], [7.5, 2.199, 9.825], [2.512, 2.255, 12.27], [0.085, 3.268, 6.48], [8.936, 6.131, 13.105], [5.994, 6.615, 10.512], [8.351, 9.051, 7.724], [9.152, 0.88, 8.309], [5.559, 10.349, 7.101], [3.701, 2.098, 13.312], [10.2, 4.414, 11.48], [2.138, 6.81, 7.743], [0.96, 0.162, 10.404], [9.352, 9.26, 9.967], [6.282, 2.237, 12.288], [7.649, 4.291, 11.757], [9.245, 4.48, 8.451], [2.243, 1.184, 8.134], [7.773, 6.522, 7.819], [8.876, 5.328, 11.751], [1.867, 7.551, 13.184], [9.147, 3.828, 6.943], [1.614, 5.299, 5.685], [6.201, 3.867, 12.207], [8.038, 7.598, 5.482], [1.598, 0.23, 5.732], [6.657, 4.666, 9.078], [1.607, 3.85, 6.489], [4.051, 5.562, 9.001], [10.165, 6.702, 6.848], [6.602, 9.758, 5.961], [6.775, 1.351, 11.004], [1.216, 6.734, 6.408], [1.381, 1.128, 12.725], [3.321, 6.807, 13.181], [4.84, 9.75, 9.888], [2.69, 1.112, 6.564], [6.21, 7.687, 11.695], [1.006, 6.334, 12.528], [8.71, 9.478, 11.43], [5.182, 8.822, 11.162], [0.94, 10.238, 12.006], [8.066, 5.465, 8.999], [5.048, 4.292, 11.139], [7.843, 0.322, 11.577], [8.619, 6.443, 6.446], [5.19, 9.317, 8.332], [2.451, 5.576, 8.756], [8.099, 9.102, 6.112], [5.526, 4.02, 22.701], [4.056, 7.52, 24.088], [2.761, 2.274, 24.463], [1.658, 5.766, 20.804], [5.203, 9.27, 24.514], [6.875, 5.68, 20.874], [9.456, 2.356, 20.64], [8.056, 4.022, 22.511], [4.2, 7.491, 18.668], [6.643, 5.77, 22.992], [1.392, 2.273, 22.988], [4.136, 2.254, 20.079], [1.269, 9.536, 17.296], [4.459, 7.056, 15.712], [1.393, 9.272, 22.986], [0.301, 5.825, 18.633], [10.454, 2.27, 24.515], [3.121, 0.487, 20.452], [6.763, 7.42, 19.13], [2.762, 9.275, 24.461], [2.76, 5.776, 24.462], [4.056, 0.52, 24.091], [8.134, 3.948, 20.406], [9.566, 0.56, 18.841], [2.9, 4.076, 20.368], [6.536, 8.947, 17.198], [4.169, 5.762, 20.65], [1.368, 4.061, 18.888], [5.607, 9.246, 19.026], [2.806, 7.522, 22.504], [1.651, 9.242, 20.81], [5.201, 5.77, 24.514], [1.616, 0.614, 19.119], [8.01, 5.773, 24.467], [6.967, 2.282, 20.916], [5.412, 2.303, 18.414], [0.276, 4.023, 22.702], [6.892, 9.338, 20.749], [0.277, 7.522, 22.701], [10.454, 9.272, 24.514], [9.307, 7.522, 24.094], [9.258, 5.921, 17.297], [9.421, 9.271, 20.727], [5.517, 5.765, 19.176], [1.362, 2.059, 17.024], [0.289, 9.395, 19.169], [4.055, 4.019, 24.092], [8.056, 0.522, 22.509], [9.34, 5.796, 20.122], [8.012, 2.274, 24.468], [8.058, 7.521, 22.509], [0.288, 2.228, 19.132], [9.178, 8.145, 18.486], [6.644, 2.272, 22.994], [4.189, 9.243, 20.612], [6.64, 3.97, 18.956], [2.056, 3.838, 12.293], [2.806, 0.522, 22.505], [5.528, 0.522, 22.701], [9.309, 0.52, 24.092], [0.277, 0.522, 22.697], [1.391, 5.773, 22.988], [2.934, 7.5, 20.37], [5.203, 2.271, 24.518], [6.644, 9.271, 22.991], [8.136, 0.596, 20.371], [5.53, 7.521, 22.7], [9.306, 4.021, 24.095], [8.012, 9.274, 24.466], [8.301, 7.576, 20.446], [2.804, 4.022, 22.507], [10.453, 5.772, 24.516], [6.59, 2.895, 16.64], [4.072, 4.322, 18.503], [1.659, 2.371, 20.848], [4.01, 0.082, 18.457], [8.576, 7.811, 15.524], [3.237, 10.006, 15.788], [2.533, 7.835, 16.569], [7.811, 7.581, 17.142], [3.806, 4.469, 15.131], [9.195, 3.553, 18.388], [2.564, 3.948, 16.867], [1.389, 7.514, 18.906], [1.38, 5.817, 16.794], [2.571, 0.508, 17.132], [6.774, 5.836, 17.055], [1.308, 7.654, 14.694], [5.017, 2.622, 14.836], [9.943, 6.236, 14.942], [4.642, 6.045, 14.241], [8.872, 4.2, 15.425], [7.983, 4.225, 16.981], [4.038, 2.096, 16.84], [6.551, 0.679, 18.927], [5.908, 7.026, 13.133]]}, "structure_after_r2SCAN": {"cell_angstrom": [10.5, 10.5, 30.0], "elements": "O O O O O O O O O Si O O Si Si O Si Si Si O O O O O O O Si O O O O O Si O O O O O O O O O O Si Si Si O Si O O O Si O O O Si Si O O Si Si Si O Si O Si Si O O Si O Si Si O Hf O O O O O O O Hf Hf O O O Hf Hf O Hf O O O Hf Hf O Hf O O O Hf O O O O O O Hf O O O O Hf O O Hf O Hf Hf O O O O Hf O Hf O O O O O Hf O Hf Hf O Hf Hf O Hf O Hf O O O O O O O O Gd Ta O O Gd O O Ta O O Gd Gd Ta O Ta O O O", "tags": "100100010010101110101101110110001101111000110010000000101110111110110000222121121221112121122211111112121211212221111122122112111222221221222122111111111111111111111111", "positions_angstrom": [[2.782, 1.967, 10.627], [7.977, 2.748, 7.109], [0.426, 9.484, 7.691], [1.927, 8.955, 12.181], [2.584, 2.646, 5.981], [4.185, 0.449, 6.443], [9.515, 9.741, 5.505], [1.704, 5.571, 10.177], [2.039, 4.202, 8.008], [7.746, 1.691, 8.304], [9.973, 9.625, 12.398], [6.371, 1.012, 7.848], [2.293, 0.75, 9.675], [0.568, 9.525, 6.065], [5.638, 4.45, 13.75], [5.363, 5.24, 9.902], [1.124, 5.001, 11.571], [9.56, 9.828, 8.479], [5.56, 0.598, 10.371], [1.297, 8.131, 5.568], [8.593, 6.17, 10.337], [3.252, 9.977, 9.812], [8.597, 4.931, 5.868], [7.586, 8.374, 11.75], [7.486, 2.225, 9.818], [2.465, 2.25, 12.211], [0.085, 3.268, 6.48], [8.93, 6.392, 12.999], [5.938, 6.526, 10.688], [8.351, 9.051, 7.724], [9.152, 0.88, 8.309], [5.559, 10.349, 7.101], [3.672, 2.144, 13.232], [10.108, 4.474, 11.52], [2.138, 6.81, 7.743], [0.909, 0.18, 10.335], [9.317, 9.248, 9.962], [6.303, 2.272, 12.311], [7.557, 4.43, 11.945], [9.245, 4.48, 8.451], [2.243, 1.184, 8.134], [7.773, 6.522, 7.819], [8.805, 5.418, 11.766], [1.853, 7.609, 13.074], [9.147, 3.828, 6.943], [1.614, 5.299, 5.685], [6.106, 3.892, 12.29], [8.038, 7.598, 5.482], [1.598, 0.23, 5.732], [6.657, 4.666, 9.078], [1.607, 3.85, 6.489], [4.051, 5.562, 9.001], [10.165, 6.702, 6.848], [6.602, 9.758, 5.961], [6.794, 1.39, 11.029], [1.216, 6.734, 6.408], [1.364, 1.092, 12.671], [3.334, 6.92, 13.253], [4.826, 9.741, 9.889], [2.69, 1.112, 6.564], [6.119, 7.707, 11.765], [1.044, 6.335, 12.509], [8.674, 9.499, 11.417], [5.052, 8.754, 11.146], [0.913, 10.221, 11.921], [8.066, 5.465, 8.999], [5.019, 4.202, 11.114], [7.918, 0.404, 11.595], [8.619, 6.443, 6.446], [5.19, 9.317, 8.332], [2.451, 5.576, 8.756], [8.099, 9.102, 6.112], [4.812, 4.779, 22.479], [3.342, 8.28, 23.867], [2.047, 3.033, 24.242], [0.942, 6.501, 20.563], [4.489, 10.029, 24.292], [6.178, 6.479, 20.717], [8.729, 3.068, 20.459], [7.342, 4.781, 22.289], [3.564, 8.166, 18.536], [5.929, 6.529, 22.77], [0.678, 3.033, 22.767], [3.446, 2.905, 19.958], [0.649, 10.269, 17.034], [3.783, 7.195, 15.88], [0.679, 10.031, 22.764], [-0.258, 6.49, 18.528], [9.74, 3.029, 24.293], [2.477, 1.111, 20.24], [6.173, 8.03, 18.766], [2.048, 10.034, 24.239], [2.046, 6.536, 24.241], [3.342, 1.28, 23.869], [7.556, 4.785, 20.187], [8.912, 1.339, 18.618], [2.258, 4.745, 20.207], [5.868, 9.608, 16.908], [3.441, 6.516, 20.565], [0.841, 4.736, 18.714], [4.976, 9.911, 18.754], [2.092, 8.281, 22.282], [0.974, 9.99, 20.584], [4.487, 6.529, 24.292], [0.959, 1.376, 18.911], [7.297, 6.532, 24.246], [6.198, 3.113, 20.51], [4.98, 3.162, 18.5], [-0.438, 4.782, 22.48], [6.23, 9.996, 20.497], [-0.437, 8.282, 22.479], [9.741, 10.031, 24.292], [8.593, 8.281, 23.872], [8.619, 6.686, 17.227], [8.756, 10.061, 20.485], [4.809, 6.536, 19.15], [0.875, 2.819, 16.762], [-0.372, 10.15, 18.878], [3.341, 4.779, 23.87], [7.342, 1.281, 22.288], [8.685, 6.582, 19.982], [7.298, 3.033, 24.247], [7.344, 8.28, 22.288], [-0.352, 2.982, 18.995], [8.493, 8.965, 18.256], [5.93, 3.032, 22.772], [3.567, 9.92, 20.484], [6.163, 4.982, 18.684], [1.953, 3.802, 12.252], [2.092, 1.282, 22.283], [4.814, 1.282, 22.48], [8.595, 1.28, 23.871], [-0.436, 1.281, 22.476], [0.677, 6.533, 22.766], [2.243, 8.258, 20.192], [4.489, 3.03, 24.297], [5.93, 10.031, 22.769], [7.49, 1.321, 20.132], [4.816, 8.28, 22.479], [8.592, 4.78, 23.874], [7.298, 10.034, 24.245], [7.63, 8.364, 20.192], [2.09, 4.782, 22.286], [9.739, 6.532, 24.294], [6.186, 3.462, 16.688], [3.578, 4.987, 18.489], [0.925, 3.144, 20.678], [3.24, 0.493, 18.318], [8.225, 8.598, 15.326], [2.782, 10.82, 15.605], [2.062, 8.478, 16.465], [7.239, 8.271, 16.8], [3.574, 4.678, 15.052], [8.703, 4.397, 18.307], [2.151, 4.655, 16.684], [0.746, 8.264, 18.697], [0.779, 6.487, 16.727], [1.976, 1.221, 16.951], [6.366, 6.479, 16.15], [1.162, 7.959, 14.503], [4.667, 2.726, 14.954], [9.615, 6.888, 14.893], [4.585, 6.264, 14.462], [8.641, 4.742, 15.376], [7.496, 4.924, 16.741], [3.572, 2.702, 17.013], [5.874, 1.318, 18.754], [5.85, 7.212, 13.301]]}, "run_times": ["melt and quench of 2 cells with the learned potential PET-MAD, 64 runs (168 atoms): 2,312 to 5,656 s each on 4 vCPUs (AMD EPYC, Intel Xeon).", "r²SCAN relaxation in VASP, 128 runs (168 atoms): 1,260 to 5,704 s each on 16 vCPUs (AMD EPYC, Intel Xeon).", "HSE06 single point in VASP, 4 runs (168 atoms): 2,047 to 4,325 s each on 16 vCPUs (AMD EPYC)."]}